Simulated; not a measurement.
{"material": "amorphous Sm₀.₈Nb₀.₂O₁.₇ on GaN", "family": "amorphous insulators on GaN and silicon carbide", "design": {"channel": "GaN", "host": "Sm", "guest": "Nb", "share": 0.2, "nitrogen": 0}, "what": "one periodic stack of amorphous Sm₀.₈Nb₀.₂O₁.₇ and GaN(0001), with two interfaces", "formula": "Ga120Nb7Sm29H18N120O70", "method": "Quenched from the melt with the learned potential PET-MAD, and partly relaxed in r²SCAN (our DFT code) with the channel's inner planes held. The barriers use this stack's line-up, HSE06 edges for the channel, and dielectric-dependent PBE0 edges for the vibrating glass. The channel is two mirrored halves, whose backs are capped with hydrogen and face each other across a gap.", "check_against_measurements": {"summary": "Barriers for holes were compared with 18 photoemission values from three groups, mostly of simple oxides on GaN. A change of insulator within one group's values was 0.63 eV off, against 1.03 eV for predicting no change, but among the metal oxides alone it was hardly better than predicting no change. Barriers for electrons failed the same check (1.6 eV off, no better than no change), and oxynitrides, the interface's own dipole and the other properties are unchecked.", "properties": {"barrier for holes": {"bar": "missed, with an error in a change of 0.63 eV, where 0.5 was allowed and predicting no change gives 1.03", "least_change_taken_as_resolved": "0.65 eV"}}, "failed": {"barrier for electrons": "an error in a change of 1.63 eV, against a bar of 0.50 and 1.60 for predicting no change"}}, "known_limit": "Against 12 measured cases on GaN and SiC, ten of this method's conduction edges were within about 0.8 eV, as often high as low. MgO's was about 3 eV too low, and that of an oxide of Al and Ti 1.5 eV too high. So a change in the barrier for electrons between insulators was no better than predicting none. Where our DFT code holds a lanthanide's 4f shell in the core, it uses pslibrary's PAW files with an added f projector. That projector was set by agreement with VASP, so a repeat in VASP isn't wholly independent.", "caveats": ["The learned potential treated Sm as Y. DFT has Sm with its 4f shell in the core, so the edges leave out any 4f levels.", "By our own rule, a cell is partly crystallised if its cations' strongest Bragg peak is over half a perfect crystal's. Glassy ones have 0.15 to 0.4 of it, and some lie between.", "The hybrid's gaps of these glasses can miss those of real films by about 2 eV either way. Silica's is 9.9 eV against a measured 8.9 (Afanas'ev and Stesmans, 2000), and MgO's barriers on GaN are 2.3 eV for holes and 0.1 for electrons, against a measured 1.2 and 2.8 (Supardan and colleagues, 2019)."], "quench_ps": 13.8, "partly_crystallised": false, "strongest_bragg_peak_of_the_cations": 0.275, "barriers_ev": {"electrons": 1.023, "holes": 1.129}, "r2scan_gap_at_one_k_point_ev": 2.161, "largest_force_left_ev_angstrom": 0.061, "structure_from_learned_potential": {"lattice_angstrom": [[9.567, 5.524, 0.0], [-9.567, 5.524, 0.0], [0.0, 0.0, 45.502]], "sites_fractional": [["Ga", 0.0071, 0.4975, 0.6165], ["Ga", 0.1679, 0.8306, 0.6193], ["Ga", 0.9982, 0.995, 0.6165], ["Ga", 0.1582, 0.3193, 0.6184], ["Ga", 0.3353, 0.6681, 0.6173], ["Ga", 0.3331, 0.1668, 0.6148], ["Ga", 0.4996, 0.5036, 0.6168], ["Ga", 0.6676, 0.8401, 0.6182], ["Ga", 0.5035, 0.0089, 0.6187], ["Ga", 0.6663, 0.3361, 0.6162], ["Ga", 0.8405, 0.6646, 0.6165], ["Ga", 0.8347, 0.1715, 0.6158], ["N", 0.1703, 0.6691, 0.6026], ["N", 0.3338, 0.9979, 0.6034], ["N", 0.1634, 0.1604, 0.6017], ["N", 0.3279, 0.4954, 0.6038], ["N", 0.5016, 0.8384, 0.6037], ["N", 0.501, 0.3369, 0.6022], ["N", 0.6715, 0.6721, 0.604], ["N", 0.8342, 0.0029, 0.6033], ["N", 0.6677, 0.1701, 0.6024], ["N", 0.8369, 0.4971, 0.6026], ["N", 0.0035, 0.8318, 0.6025], ["N", 0.001, 0.3304, 0.6016], ["Ga", 0.1674, 0.6677, 0.56], ["Ga", 0.3331, 0.9986, 0.5603], ["Ga", 0.1659, 0.1663, 0.5594], ["Ga", 0.3317, 0.499, 0.5605], ["Ga", 0.5002, 0.8342, 0.5604], ["Ga", 0.5003, 0.3341, 0.5594], ["Ga", 0.6675, 0.6678, 0.5604], ["Ga", 0.8334, 0.0002, 0.5599], ["Ga", 0.6664, 0.1668, 0.5596], ["Ga", 0.834, 0.4995, 0.5597], ["Ga", 0.0012, 0.8333, 0.5599], ["Ga", 0.0005, 0.3331, 0.5594], ["N", 0.0, 0.5, 0.5455], ["N", 0.1667, 0.8333, 0.5455], ["N", 0.0, 0.0, 0.5455], ["N", 0.1667, 0.3333, 0.5455], ["N", 0.3333, 0.6667, 0.5455], ["N", 0.3333, 0.1667, 0.5455], ["N", 0.5, 0.5, 0.5455], ["N", 0.6667, 0.8333, 0.5455], ["N", 0.5, 0.0, 0.5455], ["N", 0.6667, 0.3333, 0.5455], ["N", 0.8333, 0.6667, 0.5455], ["N", 0.8333, 0.1667, 0.5455], ["Ga", 0.0, 0.5, 0.5025], ["Ga", 0.1667, 0.8333, 0.5025], ["Ga", 0.0, 0.0, 0.5025], ["Ga", 0.1667, 0.3333, 0.5025], ["Ga", 0.3333, 0.6667, 0.5025], ["Ga", 0.3333, 0.1667, 0.5025], ["Ga", 0.5, 0.5, 0.5025], ["Ga", 0.6667, 0.8333, 0.5025], ["Ga", 0.5, 0.0, 0.5025], ["Ga", 0.6667, 0.3333, 0.5025], ["Ga", 0.8333, 0.6667, 0.5025], ["Ga", 0.8333, 0.1667, 0.5025], ["N", 0.1667, 0.6667, 0.4884], ["N", 0.3333, 1.0, 0.4884], ["N", 0.1667, 0.1667, 0.4884], ["N", 0.3333, 0.5, 0.4884], ["N", 0.5, 0.8333, 0.4884], ["N", 0.5, 0.3333, 0.4884], ["N", 0.6667, 0.6667, 0.4884], ["N", 0.8333, 1.0, 0.4884], ["N", 0.6667, 0.1667, 0.4884], ["N", 0.8333, 0.5, 0.4884], ["N", 0.0, 0.8333, 0.4884], ["N", 1.0, 0.3333, 0.4884], ["Ga", 0.1667, 0.6667, 0.4454], ["Ga", 0.3333, 1.0, 0.4454], ["Ga", 0.1667, 0.1667, 0.4454], ["Ga", 0.3333, 0.5, 0.4454], ["Ga", 0.5, 0.8333, 0.4454], ["Ga", 0.5, 0.3333, 0.4454], ["Ga", 0.6667, 0.6667, 0.4454], ["Ga", 0.8333, 1.0, 0.4454], ["Ga", 0.6667, 0.1667, 0.4454], ["Ga", 0.8333, 0.5, 0.4454], ["Ga", 0.0, 0.8333, 0.4454], ["Ga", 1.0, 0.3333, 0.4454], ["N", 0.0, 0.5, 0.4313], ["N", 0.1667, 0.8333, 0.4313], ["N", 0.0, 0.0, 0.4313], ["N", 0.1667, 0.3333, 0.4313], ["N", 0.3333, 0.6667, 0.4313], ["N", 0.3333, 0.1667, 0.4313], ["N", 0.5, 0.5, 0.4313], ["N", 0.6667, 0.8333, 0.4313], ["N", 0.5, 0.0, 0.4313], ["N", 0.6667, 0.3333, 0.4313], ["N", 0.8333, 0.6667, 0.4313], ["N", 0.8333, 0.1667, 0.4313], ["Ga", 0.0, 0.5, 0.3883], ["Ga", 0.1667, 0.8333, 0.3883], ["Ga", 0.0, 0.0, 0.3883], ["Ga", 0.1667, 0.3333, 0.3883], ["Ga", 0.3333, 0.6667, 0.3883], ["Ga", 0.3333, 0.1667, 0.3883], ["Ga", 0.5, 0.5, 0.3883], ["Ga", 0.6667, 0.8333, 0.3883], ["Ga", 0.5, 0.0, 0.3883], ["Ga", 0.6667, 0.3333, 0.3883], ["Ga", 0.8333, 0.6667, 0.3883], ["Ga", 0.8333, 0.1667, 0.3883], ["N", 0.1667, 0.6667, 0.3742], ["N", 0.3333, 1.0, 0.3742], ["N", 0.1667, 0.1667, 0.3742], ["N", 0.3333, 0.5, 0.3742], ["N", 0.5, 0.8333, 0.3742], ["N", 0.5, 0.3333, 0.3742], ["N", 0.6667, 0.6667, 0.3742], ["N", 0.8333, 1.0, 0.3742], ["N", 0.6667, 0.1667, 0.3742], ["N", 0.8333, 0.5, 0.3742], ["N", 0.0, 0.8333, 0.3742], ["N", 1.0, 0.3333, 0.3742], ["H", 0.3333, 1.0, 0.3518], ["H", 0.1667, 0.1667, 0.3518], ["H", 0.3333, 0.5, 0.3518], ["H", 0.5, 0.8333, 0.3518], ["H", 0.6667, 0.6667, 0.3518], ["H", 0.6667, 0.1667, 0.3518], ["H", 0.8333, 0.5, 0.3518], ["H", 0.0, 0.8333, 0.3518], ["H", 1.0, 0.3333, 0.3518], ["Ga", 0.0006, 0.4981, 0.0089], ["Ga", 0.166, 0.8361, 0.9983], ["Ga", 0.997, 0.9993, 0.9973], ["Ga", 0.1747, 0.3402, 0.9984], ["Ga", 0.3318, 0.6714, 0.0001], ["Ga", 0.327, 0.1619, 0.0004], ["Ga", 0.5033, 0.4962, 0.998], ["Ga", 0.6645, 0.8311, 0.998], ["Ga", 0.4955, 0.9963, 0.0033], ["Ga", 0.6685, 0.3294, 0.0002], ["Ga", 0.8363, 0.6658, 0.9996], ["Ga", 0.8298, 0.1631, 0.0011], ["N", 0.1647, 0.6689, 0.0146], ["N", 0.3288, 0.9976, 0.0153], ["N", 0.162, 0.1678, 0.0133], ["N", 0.3397, 0.5061, 0.0133], ["N", 0.5007, 0.8306, 0.0149], ["N", 0.4998, 0.3296, 0.0135], ["N", 0.6679, 0.665, 0.0127], ["N", 0.8309, 0.9961, 0.0137], ["N", 0.6646, 0.1639, 0.0152], ["N", 0.8329, 0.4981, 0.015], ["N", 0.0007, 0.8347, 0.0133], ["N", 0.0016, 0.3311, 0.0144], ["Ga", 0.1689, 0.6697, 0.058], ["Ga", 0.3323, 0.9999, 0.0575], ["Ga", 0.1654, 0.1663, 0.0563], ["Ga", 0.3347, 0.5007, 0.0563], ["Ga", 0.5011, 0.8326, 0.0573], ["Ga", 0.4996, 0.333, 0.0565], ["Ga", 0.6663, 0.6666, 0.056], ["Ga", 0.8331, 0.9983, 0.0564], ["Ga", 0.6666, 0.1666, 0.0576], ["Ga", 0.8313, 0.5, 0.0582], ["Ga", 0.0006, 0.8343, 0.0562], ["Ga", 0.0006, 0.3308, 0.0579], ["N", 0.0, 0.5, 0.0711], ["N", 0.1667, 0.8333, 0.0711], ["N", 0.0, 0.0, 0.0711], ["N", 0.1667, 0.3333, 0.0711], ["N", 0.3333, 0.6667, 0.0711], ["N", 0.3333, 0.1667, 0.0711], ["N", 0.5, 0.5, 0.0711], ["N", 0.6667, 0.8333, 0.0711], ["N", 0.5, 0.0, 0.0711], ["N", 0.6667, 0.3333, 0.0711], ["N", 0.8333, 0.6667, 0.0711], ["N", 0.8333, 0.1667, 0.0711], ["Ga", 0.0, 0.5, 0.1142], ["Ga", 0.1667, 0.8333, 0.1142], ["Ga", 0.0, 0.0, 0.1142], ["Ga", 0.1667, 0.3333, 0.1142], ["Ga", 0.3333, 0.6667, 0.1142], ["Ga", 0.3333, 0.1667, 0.1142], ["Ga", 0.5, 0.5, 0.1142], ["Ga", 0.6667, 0.8333, 0.1142], ["Ga", 0.5, 0.0, 0.1142], ["Ga", 0.6667, 0.3333, 0.1142], ["Ga", 0.8333, 0.6667, 0.1142], ["Ga", 0.8333, 0.1667, 0.1142], ["N", 0.1667, 0.6667, 0.1282], ["N", 0.3333, 1.0, 0.1282], ["N", 0.1667, 0.1667, 0.1282], ["N", 0.3333, 0.5, 0.1282], ["N", 0.5, 0.8333, 0.1282], ["N", 0.5, 0.3333, 0.1282], ["N", 0.6667, 0.6667, 0.1282], ["N", 0.8333, 1.0, 0.1282], ["N", 0.6667, 0.1667, 0.1282], ["N", 0.8333, 0.5, 0.1282], ["N", 0.0, 0.8333, 0.1282], ["N", 1.0, 0.3333, 0.1282], ["Ga", 0.1667, 0.6667, 0.1712], ["Ga", 0.3333, 1.0, 0.1712], ["Ga", 0.1667, 0.1667, 0.1712], ["Ga", 0.3333, 0.5, 0.1712], ["Ga", 0.5, 0.8333, 0.1712], ["Ga", 0.5, 0.3333, 0.1712], ["Ga", 0.6667, 0.6667, 0.1712], ["Ga", 0.8333, 1.0, 0.1712], ["Ga", 0.6667, 0.1667, 0.1712], ["Ga", 0.8333, 0.5, 0.1712], ["Ga", 0.0, 0.8333, 0.1712], ["Ga", 1.0, 0.3333, 0.1712], ["N", 0.0, 0.5, 0.1853], ["N", 0.1667, 0.8333, 0.1853], ["N", 0.0, 0.0, 0.1853], ["N", 0.1667, 0.3333, 0.1853], ["N", 0.3333, 0.6667, 0.1853], ["N", 0.3333, 0.1667, 0.1853], ["N", 0.5, 0.5, 0.1853], ["N", 0.6667, 0.8333, 0.1853], ["N", 0.5, 0.0, 0.1853], ["N", 0.6667, 0.3333, 0.1853], ["N", 0.8333, 0.6667, 0.1853], ["N", 0.8333, 0.1667, 0.1853], ["Ga", 0.0, 0.5, 0.2283], ["Ga", 0.1667, 0.8333, 0.2283], ["Ga", 0.0, 0.0, 0.2283], ["Ga", 0.1667, 0.3333, 0.2283], ["Ga", 0.3333, 0.6667, 0.2283], ["Ga", 0.3333, 0.1667, 0.2283], ["Ga", 0.5, 0.5, 0.2283], ["Ga", 0.6667, 0.8333, 0.2283], ["Ga", 0.5, 0.0, 0.2283], ["Ga", 0.6667, 0.3333, 0.2283], ["Ga", 0.8333, 0.6667, 0.2283], ["Ga", 0.8333, 0.1667, 0.2283], ["N", 0.1667, 0.6667, 0.2424], ["N", 0.3333, 1.0, 0.2424], ["N", 0.1667, 0.1667, 0.2424], ["N", 0.3333, 0.5, 0.2424], ["N", 0.5, 0.8333, 0.2424], ["N", 0.5, 0.3333, 0.2424], ["N", 0.6667, 0.6667, 0.2424], ["N", 0.8333, 1.0, 0.2424], ["N", 0.6667, 0.1667, 0.2424], ["N", 0.8333, 0.5, 0.2424], ["N", 0.0, 0.8333, 0.2424], ["N", 1.0, 0.3333, 0.2424], ["H", 0.3333, 1.0, 0.2648], ["H", 0.1667, 0.1667, 0.2648], ["H", 0.3333, 0.5, 0.2648], ["H", 0.5, 0.8333, 0.2648], ["H", 0.6667, 0.6667, 0.2648], ["H", 0.6667, 0.1667, 0.2648], ["H", 0.8333, 0.5, 0.2648], ["H", 0.0, 0.8333, 0.2648], ["H", 1.0, 0.3333, 0.2648], ["O", 0.4806, 0.0447, 0.9139], ["Sm", 0.7065, 0.6873, 0.6778], ["O", 0.6587, 0.399, 0.9006], ["O", 0.1855, 0.8492, 0.9577], ["O", 0.5111, 0.5179, 0.6571], ["O", 0.6161, 0.6539, 0.8956], ["O", 0.7185, 0.943, 0.8462], ["Sm", 0.8782, 0.0422, 0.6858], ["O", 0.5297, 0.0397, 0.6595], ["O", 0.1805, 0.2191, 0.7946], ["O", 0.3454, 0.9084, 0.7194], ["O", 0.4331, 0.8863, 0.8469], ["O", 0.5146, 0.3958, 0.7654], ["O", 0.0435, 0.0524, 0.7209], ["Sm", 0.4666, 0.3363, 0.6842], ["O", 0.3103, 0.1493, 0.9605], ["Sm", 0.1557, 0.0375, 0.9244], ["Sm", 0.3909, 0.5753, 0.9357], ["Sm", 0.0083, 0.7994, 0.8661], ["O", 0.9788, 0.9671, 0.6572], ["O", 0.5021, 0.479, 0.9572], ["O", 0.4762, 0.9725, 0.9636], ["Nb", 0.337, 0.8614, 0.9333], ["O", 0.6563, 0.8269, 0.9567], ["O", 0.1603, 0.825, 0.6608], ["Nb", 0.9758, 0.6093, 0.8049], ["O", 0.3049, 0.5083, 0.767], ["O", 0.9543, 0.9145, 0.8968], ["O", 0.9273, 0.9063, 0.8312], ["O", 0.3003, 0.4918, 0.894], ["O", 0.3588, 0.2015, 0.8984], ["O", 0.0747, 0.5361, 0.7864], ["O", 0.5778, 0.8742, 0.7965], ["O", 0.0532, 0.6284, 0.8437], ["Sm", 0.9331, 0.0695, 0.868], ["Nb", 0.4495, 0.9443, 0.8063], ["O", 0.7989, 0.4835, 0.7884], ["O", 0.8413, 0.9686, 0.7781], ["Sm", 0.6167, 0.5029, 0.8056], ["O", 0.0022, 0.4437, 0.9124], ["Nb", 0.7478, 0.856, 0.8135], ["O", 0.7596, 0.8461, 0.7165], ["O", 0.5119, 0.415, 0.8521], ["O", 0.6504, 0.3234, 0.6578], ["Sm", 0.2605, 0.6731, 0.7509], ["Sm", 0.0052, 0.2609, 0.9314], ["O", 0.5795, 0.2325, 0.7166], ["Sm", 0.6576, 0.013, 0.9329], ["Sm", 0.1238, 0.4986, 0.871], ["O", 0.9129, 0.6663, 0.7266], ["Sm", 0.1744, 0.0275, 0.8074], ["O", 0.9826, 0.9841, 0.957], ["O", 0.3271, 0.1675, 0.6547], ["O", 0.0451, 0.4957, 0.6552], ["O", 0.8249, 0.1661, 0.9614], ["Sm", 0.2819, 0.3096, 0.8707], ["O", 0.1835, 0.0281, 0.855], ["O", 0.827, 0.1858, 0.6579], ["Nb", 0.7101, 0.2229, 0.6828], ["O", 0.618, 0.6785, 0.8318], ["Sm", 0.3819, 0.0427, 0.8706], ["O", 0.1544, 0.5839, 0.7121], ["O", 0.0221, 0.7858, 0.7921], ["Sm", 0.5027, 0.5703, 0.7427], ["Sm", 0.1785, 0.4136, 0.8048], ["O", 0.627, 0.5234, 0.7112], ["O", 0.6734, 0.8591, 0.6598], ["O", 0.0727, 0.2996, 0.8501], ["O", 0.8523, 0.648, 0.6567], ["O", 0.3558, 0.6771, 0.6579], ["Sm", 0.8097, 0.7881, 0.9314], ["O", 0.2153, 0.8708, 0.9004], ["O", 0.8521, 0.6544, 0.9598], ["O", 0.6896, 0.3363, 0.9601], ["O", 0.8398, 0.3813, 0.7039], ["O", 0.2885, 0.8185, 0.7896], ["Sm", 0.2167, 0.4769, 0.6797], ["O", 0.1124, 0.1916, 0.902], ["Sm", 0.7364, 0.45, 0.7385], ["Sm", 0.234, 0.2347, 0.7452], ["O", 0.1293, 0.2791, 0.658], ["O", 0.6974, 0.6942, 0.7765], ["O", 0.8005, 0.594, 0.842], ["O", 0.3253, 0.1545, 0.7132], ["O", 0.2835, 0.0664, 0.7646], ["Sm", 0.1696, 0.0091, 0.6806], ["O", 0.693, 0.0621, 0.708], ["O", 0.5417, 0.0587, 0.7669], ["O", 0.4766, 0.7582, 0.7315], ["O", 0.8607, 0.6489, 0.8988], ["O", 0.1899, 0.3828, 0.9593], ["Sm", 0.6614, 0.9428, 0.7501], ["O", 0.3311, 0.407, 0.7124], ["O", 0.3032, 0.5613, 0.8384], ["O", 0.4354, 0.7836, 0.9102], ["Nb", 0.4193, 0.0773, 0.7379], ["Sm", 0.4964, 0.2836, 0.9363], ["Sm", 0.4877, 0.7261, 0.862], ["O", 0.824, 0.1, 0.903], ["Sm", 0.8488, 0.4931, 0.9299], ["O", 0.4109, 0.085, 0.8205], ["Sm", 0.0057, 0.6196, 0.6853], ["Sm", 0.484, 0.8575, 0.6841], ["O", 0.3135, 0.6944, 0.9601], ["Sm", 0.9036, 0.8386, 0.7475], ["Nb", 0.6736, 0.5399, 0.8748]]}, "structure_after_r2scan": {"lattice_angstrom": [[9.567, 5.524, 0.0], [-9.567, 5.524, 0.0], [0.0, 0.0, 45.502]], "sites_fractional": [["Ga", 0.0069, 0.4964, 0.6147], ["Ga", 0.1691, 0.8307, 0.6175], ["Ga", 0.997, 0.991, 0.6165], ["Ga", 0.1509, 0.3126, 0.6174], ["Ga", 0.3345, 0.6694, 0.6151], ["Ga", 0.3322, 0.1662, 0.6145], ["Ga", 0.4985, 0.5048, 0.6163], ["Ga", 0.6665, 0.8422, 0.6174], ["Ga", 0.5032, 0.0096, 0.6177], ["Ga", 0.6669, 0.3363, 0.6152], ["Ga", 0.8409, 0.6631, 0.6149], ["Ga", 0.8326, 0.1712, 0.614], ["N", 0.1692, 0.6686, 0.6013], ["N", 0.3343, 0.9993, 0.6026], ["N", 0.1617, 0.1572, 0.6014], ["N", 0.3241, 0.4922, 0.6037], ["N", 0.5019, 0.8403, 0.6025], ["N", 0.5003, 0.3375, 0.6023], ["N", 0.6713, 0.6728, 0.6038], ["N", 0.8354, 0.0032, 0.6028], ["N", 0.666, 0.1699, 0.6014], ["N", 0.8369, 0.4957, 0.6015], ["N", 0.0037, 0.8309, 0.6017], ["N", 0.9995, 0.3288, 0.6003], ["Ga", 0.1671, 0.6677, 0.5592], ["Ga", 0.3334, 0.9991, 0.5599], ["Ga", 0.1656, 0.1657, 0.5593], ["Ga", 0.3311, 0.4981, 0.5603], ["Ga", 0.5007, 0.8351, 0.5598], ["Ga", 0.5001, 0.3342, 0.5595], ["Ga", 0.6676, 0.6681, 0.5602], ["Ga", 0.8339, 0.0003, 0.5597], ["Ga", 0.666, 0.1667, 0.559], ["Ga", 0.834, 0.4992, 0.5591], ["Ga", 0.0014, 0.8336, 0.5594], ["Ga", 0.0006, 0.333, 0.5586], ["N", 0.0, 0.5, 0.5455], ["N", 0.1667, 0.8333, 0.5455], ["N", 0.0, 0.0, 0.5455], ["N", 0.1667, 0.3333, 0.5455], ["N", 0.3333, 0.6667, 0.5455], ["N", 0.3333, 0.1667, 0.5455], ["N", 0.5, 0.5, 0.5455], ["N", 0.6667, 0.8333, 0.5455], ["N", 0.5, 0.0, 0.5455], ["N", 0.6667, 0.3333, 0.5455], ["N", 0.8333, 0.6667, 0.5455], ["N", 0.8333, 0.1667, 0.5455], ["Ga", 0.0, 0.5, 0.5025], ["Ga", 0.1667, 0.8333, 0.5025], ["Ga", 0.0, 0.0, 0.5025], ["Ga", 0.1667, 0.3333, 0.5025], ["Ga", 0.3333, 0.6667, 0.5025], ["Ga", 0.3333, 0.1667, 0.5025], ["Ga", 0.5, 0.5, 0.5025], ["Ga", 0.6667, 0.8333, 0.5025], ["Ga", 0.5, 0.0, 0.5025], ["Ga", 0.6667, 0.3333, 0.5025], ["Ga", 0.8333, 0.6667, 0.5025], ["Ga", 0.8333, 0.1667, 0.5025], ["N", 0.1667, 0.6667, 0.4884], ["N", 0.3333, 1.0, 0.4884], ["N", 0.1667, 0.1667, 0.4884], ["N", 0.3333, 0.5, 0.4884], ["N", 0.5, 0.8333, 0.4884], ["N", 0.5, 0.3333, 0.4884], ["N", 0.6667, 0.6667, 0.4884], ["N", 0.8333, 1.0, 0.4884], ["N", 0.6667, 0.1667, 0.4884], ["N", 0.8333, 0.5, 0.4884], ["N", 0.0, 0.8333, 0.4884], ["N", 1.0, 0.3333, 0.4884], ["Ga", 0.1667, 0.6667, 0.4454], ["Ga", 0.3333, 1.0, 0.4454], ["Ga", 0.1667, 0.1667, 0.4454], ["Ga", 0.3333, 0.5, 0.4454], ["Ga", 0.5, 0.8333, 0.4454], ["Ga", 0.5, 0.3333, 0.4454], ["Ga", 0.6667, 0.6667, 0.4454], ["Ga", 0.8333, 1.0, 0.4454], ["Ga", 0.6667, 0.1667, 0.4454], ["Ga", 0.8333, 0.5, 0.4454], ["Ga", 0.0, 0.8333, 0.4454], ["Ga", 1.0, 0.3333, 0.4454], ["N", 0.0, 0.5, 0.4313], ["N", 0.1667, 0.8333, 0.4313], ["N", 0.0, 0.0, 0.4313], ["N", 0.1667, 0.3333, 0.4313], ["N", 0.3333, 0.6667, 0.4313], ["N", 0.3333, 0.1667, 0.4313], ["N", 0.5, 0.5, 0.4313], ["N", 0.6667, 0.8333, 0.4313], ["N", 0.5, 0.0, 0.4313], ["N", 0.6667, 0.3333, 0.4313], ["N", 0.8333, 0.6667, 0.4313], ["N", 0.8333, 0.1667, 0.4313], ["Ga", 0.0, 0.5, 0.3883], ["Ga", 0.1667, 0.8333, 0.3883], ["Ga", 0.0, 0.0, 0.3883], ["Ga", 0.1667, 0.3333, 0.3883], ["Ga", 0.3333, 0.6667, 0.3883], ["Ga", 0.3333, 0.1667, 0.3883], ["Ga", 0.5, 0.5, 0.3883], ["Ga", 0.6667, 0.8333, 0.3883], ["Ga", 0.5, 0.0, 0.3883], ["Ga", 0.6667, 0.3333, 0.3883], ["Ga", 0.8333, 0.6667, 0.3883], ["Ga", 0.8333, 0.1667, 0.3883], ["N", 0.1667, 0.6667, 0.3742], ["N", 0.3333, 1.0, 0.3742], ["N", 0.1667, 0.1667, 0.3742], ["N", 0.3333, 0.5, 0.3742], ["N", 0.5, 0.8333, 0.3742], ["N", 0.5, 0.3333, 0.3742], ["N", 0.6667, 0.6667, 0.3742], ["N", 0.8333, 1.0, 0.3742], ["N", 0.6667, 0.1667, 0.3742], ["N", 0.8333, 0.5, 0.3742], ["N", 0.0, 0.8333, 0.3742], ["N", 1.0, 0.3333, 0.3742], ["H", 0.3333, 1.0, 0.3518], ["H", 0.1667, 0.1667, 0.3518], ["H", 0.3333, 0.5, 0.3518], ["H", 0.5, 0.8333, 0.3518], ["H", 0.6667, 0.6667, 0.3518], ["H", 0.6667, 0.1667, 0.3518], ["H", 0.8333, 0.5, 0.3518], ["H", 0.0, 0.8333, 0.3518], ["H", 1.0, 0.3333, 0.3518], ["Ga", 0.0009, 0.4999, 0.0089], ["Ga", 0.1658, 0.8382, 0.9986], ["Ga", 0.9965, 0.0014, 0.9978], ["Ga", 0.1781, 0.3423, 0.9991], ["Ga", 0.3311, 0.6733, 0.0002], ["Ga", 0.3263, 0.1626, 0.0013], ["Ga", 0.5064, 0.4991, 0.9988], ["Ga", 0.6628, 0.8312, 0.9987], ["Ga", 0.4951, 0.9976, 0.004], ["Ga", 0.6694, 0.3298, 0.001], ["Ga", 0.8379, 0.6679, 0.0007], ["Ga", 0.8294, 0.1629, 0.0019], ["N", 0.1646, 0.6709, 0.0148], ["N", 0.3285, 0.9986, 0.0157], ["N", 0.1619, 0.1691, 0.0139], ["N", 0.3421, 0.5094, 0.0137], ["N", 0.4996, 0.8315, 0.0153], ["N", 0.5002, 0.3304, 0.0138], ["N", 0.67, 0.6674, 0.0135], ["N", 0.8298, 0.9958, 0.0142], ["N", 0.6647, 0.1641, 0.0159], ["N", 0.8331, 0.4992, 0.0155], ["N", 0.0018, 0.8377, 0.0138], ["N", 0.003, 0.333, 0.0141], ["Ga", 0.1689, 0.67, 0.058], ["Ga", 0.3322, 0.9999, 0.0577], ["Ga", 0.1651, 0.1663, 0.0566], ["Ga", 0.3353, 0.5015, 0.0565], ["Ga", 0.5009, 0.8327, 0.0575], ["Ga", 0.4996, 0.333, 0.0567], ["Ga", 0.6666, 0.6671, 0.0564], ["Ga", 0.8329, 0.9981, 0.0567], ["Ga", 0.6664, 0.1664, 0.0579], ["Ga", 0.8313, 0.5002, 0.0584], ["Ga", 0.0009, 0.835, 0.0564], ["Ga", 0.0008, 0.331, 0.0578], ["N", 0.0, 0.5, 0.0711], ["N", 0.1667, 0.8333, 0.0711], ["N", 0.0, 0.0, 0.0711], ["N", 0.1667, 0.3333, 0.0711], ["N", 0.3333, 0.6667, 0.0711], ["N", 0.3333, 0.1667, 0.0711], ["N", 0.5, 0.5, 0.0711], ["N", 0.6667, 0.8333, 0.0711], ["N", 0.5, 0.0, 0.0711], ["N", 0.6667, 0.3333, 0.0711], ["N", 0.8333, 0.6667, 0.0711], ["N", 0.8333, 0.1667, 0.0711], ["Ga", 0.0, 0.5, 0.1142], ["Ga", 0.1667, 0.8333, 0.1142], ["Ga", 0.0, 0.0, 0.1142], ["Ga", 0.1667, 0.3333, 0.1142], ["Ga", 0.3333, 0.6667, 0.1142], ["Ga", 0.3333, 0.1667, 0.1142], ["Ga", 0.5, 0.5, 0.1142], ["Ga", 0.6667, 0.8333, 0.1142], ["Ga", 0.5, 0.0, 0.1142], ["Ga", 0.6667, 0.3333, 0.1142], ["Ga", 0.8333, 0.6667, 0.1142], ["Ga", 0.8333, 0.1667, 0.1142], ["N", 0.1667, 0.6667, 0.1282], ["N", 0.3333, 1.0, 0.1282], ["N", 0.1667, 0.1667, 0.1282], ["N", 0.3333, 0.5, 0.1282], ["N", 0.5, 0.8333, 0.1282], ["N", 0.5, 0.3333, 0.1282], ["N", 0.6667, 0.6667, 0.1282], ["N", 0.8333, 1.0, 0.1282], ["N", 0.6667, 0.1667, 0.1282], ["N", 0.8333, 0.5, 0.1282], ["N", 0.0, 0.8333, 0.1282], ["N", 1.0, 0.3333, 0.1282], ["Ga", 0.1667, 0.6667, 0.1712], ["Ga", 0.3333, 1.0, 0.1712], ["Ga", 0.1667, 0.1667, 0.1712], ["Ga", 0.3333, 0.5, 0.1712], ["Ga", 0.5, 0.8333, 0.1712], ["Ga", 0.5, 0.3333, 0.1712], ["Ga", 0.6667, 0.6667, 0.1712], ["Ga", 0.8333, 1.0, 0.1712], ["Ga", 0.6667, 0.1667, 0.1712], ["Ga", 0.8333, 0.5, 0.1712], ["Ga", 0.0, 0.8333, 0.1712], ["Ga", 1.0, 0.3333, 0.1712], ["N", 0.0, 0.5, 0.1853], ["N", 0.1667, 0.8333, 0.1853], ["N", 0.0, 0.0, 0.1853], ["N", 0.1667, 0.3333, 0.1853], ["N", 0.3333, 0.6667, 0.1853], ["N", 0.3333, 0.1667, 0.1853], ["N", 0.5, 0.5, 0.1853], ["N", 0.6667, 0.8333, 0.1853], ["N", 0.5, 0.0, 0.1853], ["N", 0.6667, 0.3333, 0.1853], ["N", 0.8333, 0.6667, 0.1853], ["N", 0.8333, 0.1667, 0.1853], ["Ga", 0.0, 0.5, 0.2283], ["Ga", 0.1667, 0.8333, 0.2283], ["Ga", 0.0, 0.0, 0.2283], ["Ga", 0.1667, 0.3333, 0.2283], ["Ga", 0.3333, 0.6667, 0.2283], ["Ga", 0.3333, 0.1667, 0.2283], ["Ga", 0.5, 0.5, 0.2283], ["Ga", 0.6667, 0.8333, 0.2283], ["Ga", 0.5, 0.0, 0.2283], ["Ga", 0.6667, 0.3333, 0.2283], ["Ga", 0.8333, 0.6667, 0.2283], ["Ga", 0.8333, 0.1667, 0.2283], ["N", 0.1667, 0.6667, 0.2424], ["N", 0.3333, 1.0, 0.2424], ["N", 0.1667, 0.1667, 0.2424], ["N", 0.3333, 0.5, 0.2424], ["N", 0.5, 0.8333, 0.2424], ["N", 0.5, 0.3333, 0.2424], ["N", 0.6667, 0.6667, 0.2424], ["N", 0.8333, 1.0, 0.2424], ["N", 0.6667, 0.1667, 0.2424], ["N", 0.8333, 0.5, 0.2424], ["N", 0.0, 0.8333, 0.2424], ["N", 1.0, 0.3333, 0.2424], ["H", 0.3333, 1.0, 0.2648], ["H", 0.1667, 0.1667, 0.2648], ["H", 0.3333, 0.5, 0.2648], ["H", 0.5, 0.8333, 0.2648], ["H", 0.6667, 0.6667, 0.2648], ["H", 0.6667, 0.1667, 0.2648], ["H", 0.8333, 0.5, 0.2648], ["H", 0.0, 0.8333, 0.2648], ["H", 1.0, 0.3333, 0.2648], ["O", 0.4745, 0.0511, 0.9163], ["Sm", 0.7179, 0.7027, 0.6758], ["O", 0.6656, 0.393, 0.8993], ["O", 0.1803, 0.8507, 0.958], ["O", 0.5041, 0.5259, 0.6565], ["O", 0.6141, 0.6422, 0.8966], ["O", 0.7074, 0.9306, 0.846], ["Sm", 0.9012, 0.0687, 0.683], ["O", 0.5301, 0.049, 0.6583], ["O", 0.1997, 0.2318, 0.8008], ["O", 0.3317, 0.92, 0.7172], ["O", 0.426, 0.884, 0.8466], ["O", 0.4984, 0.3872, 0.7623], ["O", 0.0445, 0.0584, 0.7206], ["Sm", 0.476, 0.3421, 0.6836], ["O", 0.3059, 0.1501, 0.9618], ["Sm", 0.1555, 0.0383, 0.9241], ["Sm", 0.4001, 0.5811, 0.9365], ["Sm", 0.0123, 0.8016, 0.866], ["O", 0.972, 0.9486, 0.6569], ["O", 0.5203, 0.4891, 0.9585], ["O", 0.4711, 0.9732, 0.9647], ["Nb", 0.333, 0.8619, 0.9344], ["O", 0.642, 0.8171, 0.9578], ["O", 0.1713, 0.824, 0.6582], ["Nb", 0.9598, 0.6028, 0.8058], ["O", 0.2966, 0.5017, 0.7649], ["O", 0.9445, 0.9153, 0.8966], ["O", 0.9254, 0.9038, 0.8311], ["O", 0.3128, 0.5029, 0.8925], ["O", 0.3598, 0.2123, 0.8989], ["O", 0.0563, 0.5327, 0.7844], ["O", 0.5757, 0.8722, 0.7966], ["O", 0.0603, 0.6337, 0.842], ["Sm", 0.9263, 0.0759, 0.8669], ["Nb", 0.4501, 0.9452, 0.8067], ["O", 0.7848, 0.4694, 0.7885], ["O", 0.8471, 0.9721, 0.78], ["Sm", 0.5986, 0.482, 0.8056], ["O", 0.0245, 0.4596, 0.9162], ["Nb", 0.7449, 0.847, 0.8133], ["O", 0.7504, 0.8363, 0.7186], ["O", 0.5159, 0.4016, 0.8528], ["O", 0.6568, 0.3313, 0.6563], ["Sm", 0.2505, 0.6744, 0.751], ["Sm", 0.0104, 0.2614, 0.9331], ["O", 0.5814, 0.2314, 0.7152], ["Sm", 0.6535, 0.0134, 0.9326], ["Sm", 0.128, 0.5118, 0.8726], ["O", 0.9316, 0.6719, 0.7268], ["Sm", 0.1746, 0.0221, 0.8079], ["O", 0.9786, 0.9917, 0.9574], ["O", 0.3224, 0.1665, 0.6542], ["O", 0.0505, 0.4899, 0.6527], ["O", 0.8236, 0.1597, 0.9624], ["Sm", 0.2804, 0.3112, 0.8669], ["O", 0.1892, 0.0361, 0.8565], ["O", 0.8241, 0.1941, 0.6548], ["Nb", 0.7089, 0.2229, 0.6813], ["O", 0.6279, 0.6697, 0.8346], ["Sm", 0.3962, 0.0592, 0.8708], ["O", 0.1753, 0.5929, 0.7085], ["O", 0.0093, 0.7772, 0.7919], ["Sm", 0.5182, 0.5926, 0.7413], ["Sm", 0.1623, 0.4133, 0.805], ["O", 0.643, 0.5336, 0.7105], ["O", 0.6746, 0.8709, 0.6582], ["O", 0.0586, 0.3093, 0.8505], ["O", 0.8546, 0.6428, 0.6544], ["O", 0.3595, 0.6852, 0.6548], ["Sm", 0.8027, 0.7823, 0.9323], ["O", 0.2161, 0.8683, 0.9004], ["O", 0.8604, 0.6578, 0.9612], ["O", 0.6962, 0.3314, 0.9615], ["O", 0.8469, 0.3788, 0.7023], ["O", 0.2833, 0.8306, 0.7904], ["Sm", 0.2333, 0.4776, 0.6764], ["O", 0.1105, 0.194, 0.9004], ["Sm", 0.7476, 0.4497, 0.7379], ["Sm", 0.2539, 0.2629, 0.7481], ["O", 0.1084, 0.2594, 0.6571], ["O", 0.6944, 0.6938, 0.7789], ["O", 0.8048, 0.5813, 0.8411], ["O", 0.3305, 0.1677, 0.7139], ["O", 0.2792, 0.0693, 0.7641], ["Sm", 0.1756, 0.0024, 0.6825], ["O", 0.7011, 0.0691, 0.7058], ["O", 0.539, 0.0628, 0.7664], ["O", 0.4748, 0.7747, 0.7325], ["O", 0.8606, 0.6472, 0.8985], ["O", 0.2051, 0.3852, 0.9601], ["Sm", 0.6716, 0.9582, 0.7501], ["O", 0.3464, 0.4222, 0.711], ["O", 0.3095, 0.5553, 0.8367], ["O", 0.4387, 0.7929, 0.9111], ["Nb", 0.4174, 0.084, 0.738], ["Sm", 0.4988, 0.2853, 0.9376], ["Sm", 0.4895, 0.7226, 0.8628], ["O", 0.8201, 0.1235, 0.9012], ["Sm", 0.8559, 0.4936, 0.9312], ["O", 0.425, 0.0961, 0.8197], ["Sm", 0.0124, 0.6188, 0.6832], ["Sm", 0.4751, 0.8597, 0.684], ["O", 0.3067, 0.6951, 0.9604], ["Sm", 0.9176, 0.8491, 0.7476], ["Nb", 0.6775, 0.5353, 0.8745]]}, "definitions": "The barrier for holes is the channel's valence edge less the insulator's, and that for electrons is the insulator's conduction edge less the channel's. By our own rule, the glass's valence edge passes over one filled level for every 20 anions, which in oxides usually puts it 0.2 to 0.7 eV under the highest, and with nitrogen can put it further. Its conduction edge passes over up to as many empty levels that are spread over fewer than ten atoms.", "run_times": ["r²SCAN and HSE06 on the channel's crystal in our DFT code (4 atoms): 11 s on 16 vCPUs (Intel Xeon).", "melt, quench and vibrations of the glass with PET-MAD, 6 runs (97 atoms): 1,228 to 1,365 s each on 4 vCPUs (AMD EPYC).", "r²SCAN relaxation of the glass in our DFT code, 6 runs (97 atoms): 435 to 869 s each on 16 vCPUs (Intel Xeon).", "levels of the glass in our DFT code, once with HSE06 and twice with dielectric-dependent PBE0, 6 runs (97 atoms): 341 to 503 s each on 16 vCPUs (Intel Xeon).", "melt and quench of the insulator on the channel with PET-MAD, 10 runs (274 atoms): 863 to 1,478 s each on 16 vCPUs (AMD EPYC).", "r²SCAN relaxation of the stack in our DFT code, 10 runs (364 atoms): 474 to 1,004 s each on 16 vCPUs (Intel Xeon)."]}